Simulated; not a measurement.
{"formula": "Ca2ZrSnO6", "space_group": "R3", "property": "Bader charges", "method": {"name": "r²SCAN, with Bader's analysis of the density", "program": "our DFT code", "known_error": "In our tests on over 100 crystals, our DFT code's and VASP's mean charges of an element differed by 0.01 e in the median, and by about 0.3 e at most, in perchlorates, where our DFT code's match a calculation with all the electrons."}, "notes": ["A Bader charge is not an oxidation state: in a salt it's usually smaller, and in an alloy it also counts how the atoms share the space.", "Our own script averages the atoms' charges, and gives any maximum of the density on a bond between two like atoms of a non-metal or metalloid to those atoms.", "The values leave out spin–orbit coupling.", "The remaining notes are on the crystal's structure and ground state.", "The gap in r²SCAN is typically 20 to 30% too narrow, by our tests."], "structure": {"cell": {"a": 5.631, "c": 14.148}, "sites": [["Ca", "3a", 0, 0, 0], ["Ca", "3a", 0, 0, 0.4991], ["Zr", "3a", 0, 0, 0.2274], ["Sn", "3a", 0, 0, 0.7259], ["O", "9b", 0.0771, 0.344, 0.799], ["O", "9b", 0.0805, 0.732, 0.3002]], "relaxed_in": "r²SCAN", "starting_structure": "a calculated one from the Alexandria database"}, "values": {"mean_charges_e": {"Ca": 1.6, "Zr": 2.65, "Sn": 2.57, "O": -1.4}, "mean_basin_volumes_Å3": {"Ca": 12.1, "Zr": 10.0, "Sn": 9.8, "O": 14.2}}, "ground_state": {"method": "r²SCAN", "program": "our DFT code", "energy_above_hull_meV_per_atom": 21, "magnetic_order": "none"}, "notes_on_the_results": {"notes": ["The remaining notes are on the crystal's structure and ground state.", "The crystal lies 21 meV per atom above another structure of this formula, one from our own calculations in space group P2_1/c."]}, "run_times": {"this_property": ["Our DFT code, r²SCAN single point with Bader charges (10 atoms, 7×7×7 k-mesh): 15 s on 4 vCPUs (AMD EPYC)."]}}